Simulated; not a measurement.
{"property": "formation energy and charge levels of a defect in a 2D semiconductor or insulator", "host": "monolayer WS₂ (2H) under 2% biaxial compression", "formula": "WS2", "defect": "a vacancy on a site of W", "symbol": "v_W", "series": ["Atoms on a site of W, in monolayer WS₂ under 2% biaxial compression, with what is put in changing", "v_W in monolayer WS₂, with the biaxial strain changing"], "method": "Plane-wave PAW DFT in our DFT code, on a free-standing monolayer that repeats only in its plane, with no symmetry and no vibrations. r²SCAN+rVV10 made 92 rough relaxations in a cell of 48 sites at one k-point, from different sites, remade bonds, random moves and net spins, and from the lowest neutral shapes among 120 relaxations in the learned potential PET-MAD and in another. r²SCAN+rVV10 relaxed the lowest few at each charge in the main cell of 108 sites at Γ, and HSE06, which has no dispersion here, relaxed the lowest few of those, and each charge's shape at the next. r²SCAN+rVV10 also tried HSE06's lowest. rev-vdW-DF2 relaxed only r²SCAN+rVV10's lowest, or failing that HSE06's. Each of these three functionals has its own lattice, which is strained and held. Forces were brought under 0.025 eV/Å. The charges from −2 to +2 were tried. The screened hybrid is a single point on HSE06's structure. It is r²SCAN with a share of exact exchange that follows the sheet's calculated screening, from 7% at short range to 100% at long range. Spin–orbit coupling is only in the values that name it, which are single points with any moment along the normal. Each listed charge's lowest state in the main cell was tested by our DFT code's search for lower electronic states. A charged cell is corrected to a lone defect by our own form of the dielectric-slab correction (after Komsa and others, Phys. Rev. X 4, 031044), with r²SCAN+rVV10's static polarisabilities and the far atoms' potentials.", "lab_check_and_known_error": "This kind missed its lab check for levels, sites and ionisation energies, and passed it for the type of doping. The levels were measured by tunnelling in Mo and W dichalcogenides on substrates, while these sheets are free, and are themselves uncertain by 0.1 to 0.35 eV. With spin–orbit shifts added, HSE06's one-electron levels missed 21 measured depths by 0.30 eV on average (14% of the gap, against a mark of 10%), mostly by being shallower, and ordered 87% of clearly different pairs rightly. Its charge transition levels missed 12 by 0.29 eV (15%), the screened hybrid's by 0.27 (14%), and both ordered only 55% rightly. HSE06 had the measured type of doping in 24 of 26 cases, and the site, shape or spin in 10 of 14, some of them measured on thicker crystals, and two hosts' ionisation energies missed by 3% on average. Before doubtful measurements were set aside those were 25 of 29, 10 of 15 and, for three hosts, 6%. No formation energy was checked against a measurement. In r²SCAN+rVV10, and mostly in Mo and W dichalcogenides, a cell about twice as large moved formation energies and levels by 0.02 eV on average (under 1% of the mean energy or gap), though a shallow carrier's can move by 0.2. In that functional VASP repeated 49 formation energies to 0.02 eV on average (0.7% of their mean size), and 99 levels to under 0.01 eV (0.3% of the gap). In 59 cases from across this kind, a search with three times the starts found an HSE06 state that was over 0.1 eV lower (4% of a typical gap) at 10 of 195 charges, by up to 0.85 eV, though at none in a Mo or W dichalcogenide.", "definitions": "A defect counts as named while its guests stay near their sites and no other atom leaves its own by most of a bond. Other defects of the same atoms, such as swaps, weren't searched in full. Charge transition levels are thermodynamic, between the lowest shapes and spins found at each charge, and include the weakly screened energy of charging a sheet in vacuum. Of the band gaps, only the screened hybrid's and G₀W₀'s have that energy too, so a level just beyond another method's edge (a negative depth) can be inside a free sheet's gap. The screened hybrid's depths can be a few tenths of an eV too large, as its gap is mostly wider than G₀W₀'s and lacks spin–orbit coupling. A substrate or a dielectric would narrow the gap, and make donors and acceptors shallower. A carrier spreads over the cell if its mean weight on the outer half of the atoms is over 60% of that on all. A charge that is only such a carrier isn't counted, and a method that doesn't hold a charge has no value for its levels. A defect that is positive at mid-gap acts as a donor, and one that is negative as an acceptor, while a neutral one may still be a deep trap. There two charges are given where a level lies within 0.1 eV, and a neutral defect's spread carrier counts as given up. The screening length is 2π times the in-plane polarisability. One-electron levels are Kohn–Sham eigenvalues above that method's valence band, aligned by the far atoms with no charge correction. They're among the ten bands on either side of the last filled one, less those that spread over the cell. Without spin or spin–orbit coupling each holds two electrons. HSE06's solid reservoirs have r²SCAN+rVV10's cells, which are scaled to its own minimum unless they hold layers, chains or molecules. In a limit that is rich in one of the host's elements, the monolayer sets the other's, and no further compound is considered. A method in which the monolayer is unstable against its elements has no such limits. Heights count from the bent sheet, and nearest atoms are in Å from the defect's middle, with z along the normal. Moments are Hirshfeld's. A small v is a vacancy.", "notes": ["v_W(-2) has another spin within 0.05 eV in HSE06, so its spin is undecided.", "v_W(-2) has opposed moments in HSE06, which favours them, so it may be a broken-symmetry stand-in for the true spin state. Its largest moment is 0.2 μB there, and 0.0 in r²SCAN+rVV10, where a search found a state only 5 meV lower, probably with moments.", "In r²SCAN+rVV10 the level to the charge +2 lies well inside the valence band, and isn't listed.", "The charge -3 wasn't tried, and may be stable too.", "In HSE06 the charge +1 is stable over less than 0.15 eV, which is within the method's error."], "host_values": {"lattice_constants_Å": {"HSE06": [3.096], "r²SCAN+rVV10": [3.107], "rev-vdW-DF2": [3.11]}, "bonds_in_HSE06_Å": {"W–S": [2.39]}, "band_gap_eV": {"HSE06": 2.55, "screened hybrid": 3.12, "r²SCAN+rVV10": 2.11, "rev-vdW-DF2": 1.87, "r²SCAN+rVV10 with spin–orbit coupling": 1.76}, "valence_band_from_the_vacuum_eV": {"HSE06": -6.03, "screened hybrid": -6.36, "r²SCAN+rVV10": -5.87, "rev-vdW-DF2": -5.84, "r²SCAN+rVV10 with spin–orbit coupling": -5.65}, "static_screening_length_in_r²SCAN+rVV10_Å": 36.9, "formation_energy_eV_per_formula_unit": {"HSE06": -2.7, "r²SCAN+rVV10": -2.5, "rev-vdW-DF2": -2.45}}, "formation_energy_when_neutral_eV": {"from bcc W": {"HSE06": 7.65, "r²SCAN+rVV10": 6.94, "rev-vdW-DF2": 6.57}, "W-rich": {"HSE06": 7.65, "r²SCAN+rVV10": 6.94, "rev-vdW-DF2": 6.57}, "S-rich": {"HSE06": 4.95, "r²SCAN+rVV10": 4.43, "rev-vdW-DF2": 4.12}}, "charge_with_the_Fermi_level_at_mid_gap": {"HSE06": "0 or -1", "screened hybrid": "0 or -1", "r²SCAN+rVV10": "0", "rev-vdW-DF2": "0"}, "charges_stable_within_the_gap": {"HSE06": [1, 0, -1, -2], "screened hybrid": [1, 0, -1, -2]}, "charge_transition_levels": [{"transition": "(+1/0)", "from_the_vacuum_eV": {"HSE06": -6.03, "screened hybrid": -6.04, "r²SCAN+rVV10": -6.01, "rev-vdW-DF2": -6.04, "r²SCAN+rVV10 with spin–orbit coupling": -5.99}, "above_the_valence_band_eV": {"HSE06": 0.0, "screened hybrid": 0.32, "r²SCAN+rVV10": -0.14, "rev-vdW-DF2": -0.19, "r²SCAN+rVV10 with spin–orbit coupling": -0.34}, "below_the_conduction_band_eV": {"HSE06": 2.55, "screened hybrid": 2.8, "r²SCAN+rVV10": 2.25, "rev-vdW-DF2": 2.07, "r²SCAN+rVV10 with spin–orbit coupling": 2.1}}, {"transition": "(0/-1)", "from_the_vacuum_eV": {"HSE06": -4.69, "screened hybrid": -4.71, "r²SCAN+rVV10": -4.69, "rev-vdW-DF2": -4.7, "r²SCAN+rVV10 with spin–orbit coupling": -4.69}, "above_the_valence_band_eV": {"HSE06": 1.34, "screened hybrid": 1.65, "r²SCAN+rVV10": 1.17, "rev-vdW-DF2": 1.14, "r²SCAN+rVV10 with spin–orbit coupling": 0.96}, "below_the_conduction_band_eV": {"HSE06": 1.21, "screened hybrid": 1.47, "r²SCAN+rVV10": 0.93, "rev-vdW-DF2": 0.73, "r²SCAN+rVV10 with spin–orbit coupling": 0.8}}, {"transition": "(-1/-2)", "from_the_vacuum_eV": {"HSE06": -3.64, "screened hybrid": -3.66, "r²SCAN+rVV10": -3.66, "rev-vdW-DF2": -3.74, "r²SCAN+rVV10 with spin–orbit coupling": -3.66}, "above_the_valence_band_eV": {"HSE06": 2.39, "screened hybrid": 2.7, "r²SCAN+rVV10": 2.21, "rev-vdW-DF2": 2.1, "r²SCAN+rVV10 with spin–orbit coupling": 1.99}, "below_the_conduction_band_eV": {"HSE06": 0.16, "screened hybrid": 0.42, "r²SCAN+rVV10": -0.1, "rev-vdW-DF2": -0.23, "r²SCAN+rVV10 with spin–orbit coupling": -0.23}}], "agreement_of_the_methods": "HSE06, r²SCAN+rVV10 and rev-vdW-DF2 agree on the sign of the formation energy from the elements, and span 1.08 eV, or 14% of the largest. HSE06, screened hybrid, r²SCAN+rVV10 and rev-vdW-DF2 agree on its charge at mid-gap, though a level lies close to there. From the vacuum, the 4 functionals' (+1/0) levels span 0.03 eV, or 1% of HSE06's gap. From the vacuum, the 4 functionals' (0/-1) levels span 0.02 eV, or 1% of HSE06's gap. From the vacuum, the 4 functionals' (-1/-2) levels span 0.10 eV, or 4% of HSE06's gap.", "states": [{"charge": 1, "method": "HSE06", "net_spin_μB": 1, "structure": "A site of W is empty, and around it S–S is 2.93, 3.04, 3.06 (×2), 3.10 (×2), 3.15 (×2) and 3.18 Å, against 3.10 and 3.16 Å in the perfect sheet.", "largest_moments_μB": ["S 0.38", "S 0.28", "S 0.18", "S 0.16", "S 0.09", "S -0.06"], "one_electron_levels_in_the_gap_eV": {"HSE06": ["0.88: up, empty, 57% on W, 43% on S", "0.96: up, empty, 58% on W, 43% on S", "1.30: up, empty, 55% on W, 45% on S", "0.05: down, filled, 88% on S, 12% on W", "0.67: down, empty, 92% on S, 8% on W", "0.92: down, empty, 52% on W, 48% on S", "1.08: down, empty, 54% on W, 46% on S", "1.31: down, empty, 52% on W, 48% on S"], "r²SCAN+rVV10 with spin–orbit coupling": ["0.09: empty", "0.31: empty", "0.37: empty", "0.48: empty", "0.58: empty", "0.69 (×2): empty"]}, "charge_correction_eV": 0.76, "nearest_atoms": ["S 1.47 -0.82 1.43", "S 0.02 1.73 1.48", "S -1.53 -0.89 -1.45", "S 0.04 1.79 -1.58", "S 1.57 -0.87 -1.60", "S -1.65 -0.96 1.69", "W -1.50 2.69 0.00", "W 1.57 -2.65 -0.01", "W -3.10 -0.06 0.07", "W -1.60 -2.67 0.06", "W 3.12 -0.02 -0.05", "W 1.54 2.72 -0.05"], "next_states_found": [{"higher_by_eV": {"HSE06": 0.18}, "net_spin_μB": 3, "structure": "A site of W is empty, and around it S–S is 2.97 (×2), 3.02 (×2), 3.04 and 3.07 (×4) Å, against 3.10 and 3.16 Å in the perfect sheet."}]}, {"charge": 0, "method": "HSE06", "net_spin_μB": 0, "structure": "A site of W is empty, and around it S–S is 3.03, 3.09, 3.11, 3.13 (×3), 3.20 (×2) and 3.26 Å, against 3.10 and 3.16 Å in the perfect sheet.", "one_electron_levels_in_the_gap_eV": {"HSE06": ["0.14 (×2): filled, 90% on S, 10% on W", "1.18 (×2): empty, 54% on W, 46% on S", "1.59: empty, 52% on W, 48% on S"], "r²SCAN+rVV10 with spin–orbit coupling": ["0.03 (×4): filled", "0.57 (×2): empty", "0.72 (×2): empty", "0.93 (×2): empty"]}, "nearest_atoms": ["S -1.46 -0.84 -1.36", "S 1.51 -0.87 1.44", "S 0.00 1.76 1.47", "S -0.01 1.87 -1.65", "S 1.63 -0.95 -1.68", "S -1.67 -0.97 1.77", "W -3.09 -0.05 0.12", "W -1.58 -2.65 0.11", "W 3.09 -0.05 -0.11", "W 1.50 2.71 -0.10", "W 1.59 -2.66 -0.02", "W -1.51 2.71 0.00"], "next_states_found": [{"higher_by_eV": {"HSE06": 0.21}, "net_spin_μB": 2, "structure": "A site of W is empty, and around it S–S is 2.81, 2.96, 3.05 (×2), 3.12 (×2), 3.15 and 3.17 (×2) Å, against 3.10 and 3.16 Å in the perfect sheet."}]}, {"charge": -1, "method": "HSE06", "net_spin_μB": 1, "structure": "A site of W is empty, and around it S–S is 3.03, 3.11 (×2), 3.15 (×3), 3.19 and 3.21 (×2) Å, against 3.10 and 3.16 Å in the perfect sheet.", "largest_moments_μB": ["W 0.24", "W 0.24", "W 0.09", "W 0.09", "S 0.07"], "one_electron_levels_in_the_gap_eV": {"HSE06": ["0.24: up, filled, 91% on S, 9% on W", "0.40: up, filled, 92% on S, 8% on W", "0.75: up, filled, 54% on W, 46% on S", "1.45: up, empty, 53% on W, 47% on S", "1.65: up, empty, 52% on W, 48% on S", "0.35: down, filled, 91% on S, 9% on W", "0.45: down, filled, 92% on S, 8% on W", "1.47 (×2): down, empty, 55% on W, 45% on S", "1.90: down, empty, 53% on W, 47% on S"], "r²SCAN+rVV10 with spin–orbit coupling": ["0.16: filled", "0.24: filled", "0.27: filled", "0.31: filled", "0.54: filled", "0.84: empty", "0.89: empty", "0.98: empty", "1.04: empty", "1.22: empty"]}, "charge_correction_eV": 0.86, "nearest_atoms": ["S 1.51 -0.87 1.48", "S 0.00 1.75 1.49", "S -1.55 -0.90 -1.44", "S 0.00 1.84 -1.63", "S 1.60 -0.92 -1.64", "S -1.68 -0.97 1.71", "W -1.47 2.70 -0.01", "W 1.60 -2.63 -0.02", "W 3.10 0.00 -0.07", "W 1.54 2.68 -0.06", "W -3.11 -0.06 0.07", "W -1.61 -2.67 0.07"], "next_states_found": [{"higher_by_eV": {"HSE06": 0.18}, "net_spin_μB": 3, "structure": "A site of W is empty, and around it S–S is 2.98 (×2), 2.99 (×2), 3.01, 3.11 (×2) and 3.20 (×2) Å, against 3.10 and 3.16 Å in the perfect sheet."}, {"higher_by_eV": {"HSE06": 0.37}, "net_spin_μB": 5, "structure": "A site of W is empty, and around it S–S is 2.97 (×6) and 3.03 (×3) Å, against 3.10 and 3.16 Å in the perfect sheet."}]}, {"charge": -2, "method": "HSE06", "net_spin_μB": 0, "structure": "A site of W is empty, and around it S–S is 3.08, 3.11 (×2), 3.14 (×4) and 3.22 (×2) Å, against 3.10 and 3.16 Å in the perfect sheet.", "largest_moments_μB": ["W -0.24", "W 0.24", "W -0.16", "W 0.16"], "one_electron_levels_in_the_gap_eV": {"HSE06": ["0.52: up, filled, 92% on S, 8% on W", "0.65: up, filled, 93% on S, 7% on W", "1.00: up, filled, 53% on W, 47% on S", "1.75: up, empty, 54% on W, 46% on S", "1.97: up, empty, 52% on W, 47% on S", "0.52: down, filled, 92% on S, 8% on W", "0.65: down, filled, 93% on S, 7% on W", "1.00: down, filled, 53% on W, 47% on S", "1.75: down, empty, 54% on W, 46% on S", "1.97: down, empty, 52% on W, 47% on S"], "r²SCAN+rVV10 with spin–orbit coupling": ["0.41 (×2): filled", "0.47 (×2): filled", "0.78 (×2): filled", "1.15 (×2): empty", "1.33 (×2): empty"]}, "charge_correction_eV": 3.37, "nearest_atoms": ["S -1.52 -0.88 1.54", "S -1.52 -0.88 -1.54", "S 1.59 -0.92 -1.54", "S 0.00 1.84 1.54", "S 0.00 1.88 -1.60", "S 1.62 -0.94 1.60", "W -3.07 -0.02 -0.01", "W -1.55 -2.65 0.00", "W 3.10 -0.11 0.02", "W 1.46 2.74 -0.01", "W -1.56 2.70 -0.01", "W 1.56 -2.70 0.02"], "next_states_found": [{"higher_by_eV": {"HSE06": 0.03}, "net_spin_μB": 2, "structure": "A site of W is empty, and around it S–S is 3.12 (×3), 3.17 (×4) and 3.19 (×2) Å, against 3.10 and 3.16 Å in the perfect sheet."}, {"higher_by_eV": {"HSE06": 0.27}, "net_spin_μB": 4, "structure": "A site of W is empty, and around it S–S is 2.92 (×2), 3.03, 3.07 (×3), 3.09 (×2) and 3.15 Å, against 3.10 and 3.16 Å in the perfect sheet."}]}], "lowest_neutral_shapes_of_the_search": [{"method": "r²SCAN+rVV10, roughly, in the small cell", "above_the_lowest_eV": 0.0, "net_spin_μB": 0, "structure": "A site of W is empty, and around it S–S is 3.01, 3.06 (×2), 3.12, 3.15 (×2), 3.17 (×2) and 3.26 Å, against 3.11 and 3.17 Å in the perfect sheet."}, {"method": "r²SCAN+rVV10, roughly, in the small cell", "above_the_lowest_eV": 0.01, "net_spin_μB": 0, "structure": "A site of W is empty, and around it S–S is 3.11 (×3), 3.15 (×4) and 3.16 (×2) Å, against 3.11 and 3.17 Å in the perfect sheet."}, {"method": "r²SCAN+rVV10, roughly, in the small cell", "above_the_lowest_eV": 0.36, "net_spin_μB": 0, "structure": "One S lies 0.87 Å sideways from a site of W, with 1 S at 2.06 Å and 2 W at 2.40 and 2.42 Å. From it, that site's other neighbours are 4 S at 2.87 (×2) and 2.91 (×2) Å. A site of S is empty, and around it W–W is 3.01 Å, against 3.11 Å in the perfect sheet. Those two sites are 2.39 Å apart."}], "run_times": ["r²SCAN+rVV10 single point in our DFT code (48 atoms): 15 s on 4 vCPUs (AMD EPYC).", "r²SCAN+rVV10 rough relaxations of the search, up to eight in turn, in our DFT code, 23 runs (47 atoms): 21 to 1,367 s each on 4 vCPUs (AMD EPYC, Intel Xeon).", "relaxations with a learned potential, and not DFT (47 atoms): 10 s on one shared H100.", "relaxations with the learned potential PET-MAD, and not DFT (47 atoms): 71 s on 16 vCPUs (Intel Xeon).", "r²SCAN+rVV10 single point in our DFT code, 6 runs (107 to 108 atoms): 28 to 156 s each on 16 vCPUs (AMD EPYC, Intel Xeon).", "r²SCAN+rVV10 relaxation in our DFT code, 15 runs (107 atoms): 37 to 225 s each on 16 vCPUs (AMD EPYC, AMD EPYC 9755, Intel Xeon).", "HSE06 single point in our DFT code (108 atoms): 9 s on one H200.", "HSE06 relaxation in our DFT code, 17 runs (107 atoms): 118 to 3,063 s each on 16 vCPUs (AMD EPYC, AMD EPYC 9755, AMD EPYC 9R45, Intel Xeon).", "HSE06 search for a lower electronic state in our DFT code, 4 runs (107 atoms): 31 to 45 s each on one H100.", "r²SCAN+rVV10 search for a lower electronic state in our DFT code, 4 runs (107 atoms): 155 to 843 s each on 16 vCPUs (AMD EPYC, Intel Xeon).", "screened hybrid single point in our DFT code (108 atoms): 482 s on 16 vCPUs (AMD EPYC).", "screened hybrid single point with a search for a lower electronic state in our DFT code, 4 runs (107 atoms): 30 to 90 s each on one H100.", "rev-vdW-DF2 single point in our DFT code (108 atoms): 51 s on 16 vCPUs (AMD EPYC 9755).", "rev-vdW-DF2 relaxation with a search for a lower electronic state in our DFT code, 4 runs (107 atoms): 41 to 221 s each on 16 vCPUs (AMD EPYC, Intel Xeon).", "r²SCAN+rVV10 spin–orbit single point in our DFT code (108 atoms): 10 s on one H100.", "r²SCAN+rVV10 spin–orbit single point with a search for a lower electronic state in our DFT code, 4 runs (107 atoms): 14 to 28 s each on one H100."]}